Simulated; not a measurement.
{"formula": "Rb4NaCe3O8", "space_group": "R-3m", "property": "relaxed structure and formation energy", "method": {"name": "r²SCAN+U (U = 1 eV on Ce)", "program": "dft", "known_error": "On oxides and halides of Ce and uranium in our tests, it missed measured formation enthalpies by 0.04 eV per atom on average."}, "notes": ["A learned potential took the relaxation's first steps, and DFT finished it. No distortion of lower symmetry was looked for, except any that an order of spins or orbitals brings, so the crystal may be unstable against one.", "The hull is built from a list of measured and predicted phases of these elements, in the same method. Most of those were relaxed by a learned potential and then loosely by DFT, which in a few left the potential's cell as it was.", "The energies of the metals with a U, and of O₂, F₂ and Cl₂, each have a shift that is fitted to measured formation enthalpies.", "The states at the Fermi level are averaged over about 0.1 eV.", "A label such as Rb1 counts that element's sites, in the structure's order.", "The formation energy is relative to bcc Rb, bcc Na, Ce's fitted energy and O₂'s fitted energy.", "Our list of phases has no other structure of this formula, so none was compared.", "r²SCAN+U can choose the wrong magnetic order, or give one to a crystal that really has none.", "The moment on Ce is the spin alone, without the orbital moment, which opposes the spin and is usually larger."], "caution": "Some of these results are doubtful; see the notes after them.", "values": {"formation_energy_eV_per_atom": -2.702, "energy_above_hull_meV_per_atom": 12, "band_gap_eV": 0.0, "states_at_fermi_level_per_eV_per_atom": 0.73, "unenhanced_sommerfeld_coefficient_mJ_per_K2_per_mol_of_atoms": 1.72, "density_g_per_cm3": 5.23, "volume_Å3_per_atom": 18.12, "magnetic_order": "ferromagnetic", "kind_of_order_is_decided_in_this_method": false, "net_moment_μB_per_formula_unit": 1.0, "dimensions_of_bonding": 3, "is_polar": false, "nearest_neighbours_Å": {"Ce–O": 2.3, "Na–O": 2.53, "Rb–O": 2.82}, "neighbours": {"Rb1": "6 O at 2.82 Å", "Rb2": "6 O (2 at 2.91 and 4 at 3.02 Å) [RbO₆ octahedron, angles 75 to 105°]", "Na": "6 O at 2.53 Å [NaO₆ octahedron, angles 79 to 101°]", "Ce": "6 O (4 at 2.30 and 2 at 2.40 Å) [CeO₆ octahedron, angles 80 to 100°]", "O1": "3 Ce at 2.40 Å and 3 Rb at 2.91 Å", "O2": "2 Ce at 2.30 Å (103° apart), 1 Na at 2.53 Å and 3 Rb (1 at 2.82 and 2 at 3.02 Å)"}, "shortest_distances_of_other_pairs_Å": {"Rb–Rb": 3.59, "Na–Ce": 3.59, "Ce–Ce": 3.59, "Rb–Na": 3.85, "Rb–Ce": 3.85}, "lowest_mixture_of_other_formulas": [{"formula": "Rb2CeO3", "space_group": "C2/m", "share_of_atoms": 0.562, "formation_energy_eV_per_atom": -2.612, "structure_is_from": "the Materials Project"}, {"formula": "RbCeO2", "space_group": "R-3m", "share_of_atoms": 0.25, "formation_energy_eV_per_atom": -2.936, "structure_is_by_analogy": true}, {"formula": "Na2CeO3", "space_group": "C2/c", "share_of_atoms": 0.188, "formation_energy_eV_per_atom": -2.722, "structure_is_from": "the Materials Project"}], "energy_above_that_mixture_meV_per_atom": 12}, "structure": {"cell": {"a": 7.186, "c": 19.448}, "sites": [["Rb", "3a", 0, 0, 0], ["Rb", "9e", 0.5, 0, 0], ["Na", "3b", 0, 0, 0.5], ["Ce", "9d", 0.5, 0, 0.5], ["O", "6c", 0, 0, 0.2284], ["O", "18h", 0.1519, 0.8481, 0.1076]], "relaxed_in": "r²SCAN+U (U = 1 eV on Ce)", "before_relaxation": {"source": "a calculated one from the Alexandria database", "space_group": "R-3m", "cell": {"a": 7.253, "c": 19.57}, "sites": [["Rb", "3a", 0, 0, 0], ["Rb", "9e", 0.5, 0, 0], ["Na", "3b", 0, 0, 0.5], ["Ce", "9d", 0.5, 0, 0.5], ["O", "6c", 0, 0, 0.2281], ["O", "18h", 0.151, 0.849, 0.1081]]}}, "notes_on_the_results": {"notes": ["Through its 6 O, Na shares edges with 6 Ce. Through its 6 O, Ce shares edges with 2 Na and 4 Ce. That count leaves out Rb.", "The relaxed crystal is itself among the listed phases, one from Alexandria.", "The magnetic order is undecided, since the lowest states are too close to rank with confidence.", "Occupations of the f shells' natural orbitals, out of 1 for each spin, with U = 1 eV on Ce: Ce, majority 0.33, 0.10 × 2, 0.06, 0.03, 0.02 × 2 and minority 0.09, 0.08, 0.05, 0.03, 0.02 × 2, 0.00.", "The electrons with a U may settle in several states, and this is the lowest that a search found in this cell.", "Any gap is under 0.05 eV. Its Fermi level lies less than 0.1 eV above a gap of about 2.2 eV, with 1 electron between them for every 16 atoms, and about 0.1 eV below a gap of about 0.7 eV, with 2 holes between them for every 16 atoms.", "The crystal comes out as a metal with its U, which suits insulators: a U favours moments, and an order of charges or orbitals that would open a gap can be missed."]}, "run_times": {"relaxation_and_ground_state": ["The learned potential PET-MAD, first guess at the structure, which DFT may not use (16 atoms): 11 s on 4 vCPUs (AMD EPYC).", "r²SCAN+U single point, 6 runs (16 atoms): from 17 s (4×4×4 k-mesh, light settings) to 68 s (4×4×4 k-mesh, spin-polarised, light settings) on 4 vCPUs, summing to 3.8 min.", "r²SCAN+U single point, 7 runs (spin-polarised): from 19 s (32 atoms, 32 k-points, light settings) to 1.8 min (32 atoms, 400 k-points) on 16 vCPUs, summing to 7.5 min.", "r²SCAN+U search for the lowest filling of the orbitals, 2 runs (16 atoms, 2×2×2 k-mesh, spin-polarised, light settings): 18 to 71 s each on 4 vCPUs (AMD EPYC).", "r²SCAN+U relaxation (16 atoms, 5×5×5 k-mesh, spin-polarised, 6 steps): 85 s on 16 vCPUs (Intel Xeon).", "r²SCAN+U single point with band energies, 2 runs (16 atoms, 800 k-points, spin-polarised): 48 s (bands at 13 k-points) and 81 s (bands at 102 k-points) on 16 vCPUs (AMD EPYC).", "Together these used 3.3 vCPU-hours."]}}